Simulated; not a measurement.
{"formula": "Sb2OF8", "space_group": "P2/c", "property": "Bader charges", "method": {"name": "r²SCAN+rVV10, with Bader's analysis of the density", "program": "our DFT code", "known_error": "In our tests on over 100 crystals, our DFT code's and VASP's mean charges of an element differed by 0.01 e in the median, and by about 0.3 e at most, in perchlorates, where our DFT code's match a calculation with all the electrons."}, "notes": ["Sites are numbered by element in the order of the structure's list, and are given only where an element's atoms differ by 0.05 e or more.", "A Bader charge is not an oxidation state: in a salt it's usually smaller, and in an alloy it also counts how the atoms share the space.", "Our own script averages the atoms' charges, and gives any maximum of the density on a bond between two like atoms of a non-metal or metalloid to those atoms.", "The values leave out spin–orbit coupling.", "The remaining notes are on the crystal's structure and ground state.", "The gap of a halide in r²SCAN+rVV10 is typically 25 to 35% too narrow, by our tests."], "values": {"mean_charges_e": {"Sb": 3.32, "O": -1.22, "F": -0.68}, "charges_of_unlike_sites_e": {"Sb1": 3.27, "Sb2": 3.37, "F1": -0.69, "F2": -0.74, "F3": -0.66, "F4": -0.68, "F5": -0.64, "F6": -0.68, "F7": -0.7, "F8": -0.69, "F9": -0.67}, "mean_basin_volumes_Å3": {"Sb": 8.8, "O": 15.9, "F": 14.5}}, "structure": {"cell": {"a": 8.006, "b": 4.954, "c": 15.788, "beta": 106.1}, "sites": [["Sb", "4g", 0.0156, 0.0565, 0.154], ["Sb", "4g", 0.4173, 0.2582, 0.625], ["O", "4g", 0.1901, 0.089, 0.6142], ["F", "2e", 0, 0.7732, 0.25], ["F", "2f", 0.5, 0.9056, 0.25], ["F", "4g", 0.0046, 0.4056, 0.3888], ["F", "4g", 0.156, 0.185, 0.275], ["F", "4g", 0.1726, 0.0878, 0.928], ["F", "4g", 0.3335, 0.4057, 0.5131], ["F", "4g", 0.3447, 0.448, 0.1811], ["F", "4g", 0.3567, 0.3942, 0.8488], ["F", "4g", 0.4914, 0.0682, 0.0892]], "relaxed_in": "r²SCAN+rVV10", "starting_structure": "a calculated one from the Alexandria database"}, "ground_state": {"method": "r²SCAN+rVV10", "program": "our DFT code", "energy_above_hull_meV_per_atom": 60, "magnetic_order": "none"}, "run_times": {"this_property": ["Our DFT code, r²SCAN+rVV10 single point with Bader charges (44 atoms, 64 k-points): 54 s on 16 vCPUs (Intel Xeon)."]}}